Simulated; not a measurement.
{"series": "Loss of X from RhX2 as a radical, in the gas", "what_changes": "the ligand X", "about": "These values are gathered from the members' own records, and the series may have further members that aren't given here. A pair of members is compared in the methods that have both. The methods disagree on it if two put it in opposite orders, each by more than any stated margin, and it's otherwise too close to tell if one is within that margin. Signs are counted likewise. A percentage is null where the mean size is within the margin. Agreement between methods doesn't show that they're right.", "quantities": [{"quantity": "the reaction's enthalpy at 298 K, in kJ/mol", "methods_and_checks": ["Single points, in Gaussian bases, on PBE0-D3(BJ) structures, with shared vibrational and spin–orbit terms. CCSD(T) is in a triple-zeta basis, with MP2's correction to quadruple zeta. A member may never have been made. The check that follows covers only the members that are marked as within it. On 30 measured transition metals' bond enthalpies (nearly all to F, Cl or methyl, and none of them to Zr or Hf), ωB97M-V is off by a mean of 18 kJ/mol (4.8%), and passes the marks that were set beforehand."], "members": [{"member": "RhF2 (X = F)", "note": "RhF has a degenerate ground state, whose spin–orbit lowering (about 14 kJ/mol to first order) is treated only roughly, and may be missed in part or wholly. Every method shares that error. The DFT code warned of RhF2 in CCSD(T) (reference not lowest), so that method's value is less sure. Its own record has more doubts.", "ωB97M-V": 421.3, "PBE0-D3(BJ)": 429.4, "r²SCAN-D4": 451.4, "ωB97M(2)": 432.5, "CCSD(T)": 434.2}, {"member": "RhCl2 (X = Cl)", "note": "RhCl has a degenerate ground state, whose spin–orbit lowering (about 14 kJ/mol to first order) is treated only roughly, and may be missed in part or wholly. Every method shares that error. The DFT code warned of RhCl2 in CCSD(T) (reference not lowest), so that method's value is less sure.", "ωB97M-V": 301.6, "PBE0-D3(BJ)": 316.5, "r²SCAN-D4": 339.3, "ωB97M(2)": 311.1, "CCSD(T)": 306.7}, {"member": "RhBr2 (X = Br)", "note": "RhBr has a degenerate ground state, whose spin–orbit lowering (about 14 kJ/mol to first order) is treated only roughly, and may be missed in part or wholly. Every method shares that error. The DFT code warned of RhBr2 in CCSD(T) (reference not lowest), so that method's value is less sure. Its own record has more doubts.", "ωB97M-V": 231.5, "PBE0-D3(BJ)": 258.5, "r²SCAN-D4": 283.8, "ωB97M(2)": 253.6, "CCSD(T)": 251.4}, {"member": "RhI2 (X = I)", "note": "ωB97M-V's reaction energy is 27 kJ/mol below CCSD(T)'s 216 (both electronic), so the main value is unsure. In ωB97M-V the doublet of RhI2 is only 4 kJ/mol higher, which is too little to be sure of its spin. RhI has a degenerate ground state, whose spin–orbit lowering (about 14 kJ/mol to first order) is treated only roughly, and may be missed in part or wholly. Every method shares that error. CCSD(T) is unsure for RhI2, whose T1 diagnostic is 0.044. The DFT code warned of RhI2 in CCSD(T) (reference not lowest), so that method's value is less sure. Its own record has more doubts.", "ωB97M-V": 163.4, "PBE0-D3(BJ)": 198.4, "r²SCAN-D4": 226.0, "ωB97M(2)": 193.9, "CCSD(T)": 190.3}], "agreement": {"margin": 4.0, "all methods": {"on_each_member's_sign": {"agree": 4, "disagree": 0}, "on_each_pair's_order": {"agree": 6, "disagree": 0}}, "PBE0-D3(BJ) against ωB97M-V": {"on_each_member's_sign": {"agree": 4, "disagree": 0}, "on_each_pair's_order": {"agree": 6, "disagree": 0}, "mean_difference": 21.2, "mean_absolute_difference_as_percent_of_the_mean_size": 7.6, "mean_absolute_difference_in_changes_between_members_as_percent_of_their_mean_size": 11.0}, "r²SCAN-D4 against ωB97M-V": {"on_each_member's_sign": {"agree": 4, "disagree": 0}, "on_each_pair's_order": {"agree": 6, "disagree": 0}, "mean_difference": 45.7, "mean_absolute_difference_as_percent_of_the_mean_size": 16.3, "mean_absolute_difference_in_changes_between_members_as_percent_of_their_mean_size": 13.3}, "ωB97M(2) against ωB97M-V": {"on_each_member's_sign": {"agree": 4, "disagree": 0}, "on_each_pair's_order": {"agree": 6, "disagree": 0}, "mean_difference": 18.3, "mean_absolute_difference_as_percent_of_the_mean_size": 6.6, "mean_absolute_difference_in_changes_between_members_as_percent_of_their_mean_size": 8.8}, "CCSD(T) against ωB97M-V": {"on_each_member's_sign": {"agree": 4, "disagree": 0}, "on_each_pair's_order": {"agree": 6, "disagree": 0}, "mean_difference": 16.2, "mean_absolute_difference_as_percent_of_the_mean_size": 5.8, "mean_absolute_difference_in_changes_between_members_as_percent_of_their_mean_size": 8.6}}}, {"quantity": "the length of the bond that breaks, in Å", "methods_and_checks": ["Relaxed in PBE0-D3(BJ), in the DFT code. On 33 measured gas-phase bond lengths, PBE0-D3(BJ) is off by a mean of 0.009 Å (0.5%), and passes the marks that were set beforehand."], "members": [{"member": "RhF2 (X = F)", "PBE0-D3(BJ)": 1.838}, {"member": "RhCl2 (X = Cl)", "PBE0-D3(BJ)": 2.196}, {"member": "RhBr2 (X = Br)", "PBE0-D3(BJ)": 2.334}, {"member": "RhI2 (X = I)", "PBE0-D3(BJ)": 2.517}]}]}